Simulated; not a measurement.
{"series": "Capture at the levels of C_N–Ge_Al in wurtzite AlN", "what_changes": "the charge", "about": "These values are gathered from the members' own records, and the series may have further members that aren't given here. A pair of members is compared in the methods that have both. The methods disagree on it if two put it in opposite orders, each by more than any stated margin, and it's otherwise too close to tell if one is within that margin. Signs are counted likewise. A percentage is null where the mean size is within the margin. Agreement between methods doesn't show that they're right.", "quantities": [{"quantity": "the level above the valence band, in eV", "methods_and_checks": ["DFT, in supercells of 120 to 224 sites, with the screened hybrid HSE06, r²SCAN with 1/ε∞ of exact exchange (DD-r²SCAN), the middle-range hybrid HISS and plain r²SCAN. Each has its own band edges and its own curves, along the line between the two charges' minima. A small v is a vacancy. HSE06's levels passed their lab check, missing 55 measured ones, mostly in Si, Ge and GaN, by 0.13 eV on average (10% of the gap), while HISS's and r²SCAN's failed it. HSE06's differences within a host missed by 0.14 eV, nearly their own mean size, its only three in oxides were about 0.4 eV too shallow, and no gate oxide or silicon nitride was checked."], "members": [{"member": "(+1/0)", "HSE06": 0.89, "DD-r²SCAN": 1.43, "HISS": 1.35, "r²SCAN": 0.45}, {"member": "(-1/-2)", "note": "-1 is never the stable charge. Its own record has further notes.", "HSE06": 5.0, "DD-r²SCAN": 5.59, "HISS": 5.53, "r²SCAN": 4.48}], "agreement": {"margin": 0.03, "all methods": {"on_each_member's_sign": {"agree": 2, "disagree": 0}, "on_each_pair's_order": {"agree": 1, "disagree": 0}}, "DD-r²SCAN against HSE06": {"on_each_member's_sign": {"agree": 2, "disagree": 0}, "on_each_pair's_order": {"agree": 1, "disagree": 0}, "mean_difference": 0.565, "mean_absolute_difference_as_percent_of_the_mean_size": 19.2, "mean_absolute_difference_in_changes_between_members_as_percent_of_their_mean_size": 1.2}, "HISS against HSE06": {"on_each_member's_sign": {"agree": 2, "disagree": 0}, "on_each_pair's_order": {"agree": 1, "disagree": 0}, "mean_difference": 0.495, "mean_absolute_difference_as_percent_of_the_mean_size": 16.8, "mean_absolute_difference_in_changes_between_members_as_percent_of_their_mean_size": 1.7}, "r²SCAN against HSE06": {"on_each_member's_sign": {"agree": 2, "disagree": 0}, "on_each_pair's_order": {"agree": 1, "disagree": 0}, "mean_difference": -0.48, "mean_absolute_difference_as_percent_of_the_mean_size": 16.3, "mean_absolute_difference_in_changes_between_members_as_percent_of_their_mean_size": 1.9}}}, {"quantity": "the mean of the two charges' relaxation energies, in eV", "methods_and_checks": ["DFT, in supercells of 120 to 224 sites, with the screened hybrid HSE06, r²SCAN with 1/ε∞ of exact exchange (DD-r²SCAN), the middle-range hybrid HISS and plain r²SCAN. Each has its own band edges and its own curves, along the line between the two charges' minima. A small v is a vacancy. These missed their lab check: 20 in HSE06, mostly in GaN, were too large by 0.17 eV on average (53% of their mean), as an offset and not a factor, though changes within a host were good to 28%."], "members": [{"member": "(+1/0)", "note": "r²SCAN's rests on an extended curve.", "HSE06": 0.76, "DD-r²SCAN": 0.83, "HISS": 0.88, "r²SCAN": 0.69}, {"member": "(-1/-2)", "note": "-1 is never the stable charge. Its own record has further notes.", "HSE06": 1.41, "DD-r²SCAN": 1.49, "HISS": 1.55, "r²SCAN": 1.34}], "agreement": {"margin": 0.03, "all methods": {"on_each_member's_sign": {"agree": 2, "disagree": 0}, "on_each_pair's_order": {"agree": 1, "disagree": 0}}, "DD-r²SCAN against HSE06": {"on_each_member's_sign": {"agree": 2, "disagree": 0}, "on_each_pair's_order": {"agree": 1, "disagree": 0}, "mean_difference": 0.075, "mean_absolute_difference_as_percent_of_the_mean_size": 6.9, "mean_absolute_difference_in_changes_between_members_as_percent_of_their_mean_size": 1.5}, "HISS against HSE06": {"on_each_member's_sign": {"agree": 2, "disagree": 0}, "on_each_pair's_order": {"agree": 1, "disagree": 0}, "mean_difference": 0.13, "mean_absolute_difference_as_percent_of_the_mean_size": 12.0, "mean_absolute_difference_in_changes_between_members_as_percent_of_their_mean_size": 3.1}, "r²SCAN against HSE06": {"on_each_member's_sign": {"agree": 2, "disagree": 0}, "on_each_pair's_order": {"agree": 1, "disagree": 0}, "mean_difference": -0.07, "mean_absolute_difference_as_percent_of_the_mean_size": 6.5, "mean_absolute_difference_in_changes_between_members_as_percent_of_their_mean_size": 0.0}}}]}